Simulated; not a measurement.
{"formula": "CuV3O8", "space_group": "P-1", "property": "lattice thermal conductivity", "of": {"temperature_K": 600}, "method": {"name": "the phonons' Boltzmann equation with three-phonon, four-phonon and isotope scattering but none by spins, and wave-like tunnelling between branches, on forces from r²SCAN", "program": "The DFT code, phono3py 4.13 and FourPhonon 1.3, with our own scripts for the force constants", "known_error": "In our test of r²SCAN near 300 K on 7 crystals with such strongly damped phonons, it was typically a factor of 1.4 from the measured value, and mostly too low. None of those was a metal or a magnet, or held hydrogen."}, "notes": ["Those differ slightly, which adds to the error of any difference between the runs, and can by itself fail a check.", "The crystal is taken as perfectly ordered, and any mixing of its elements on one kind of site, as in a solid solution, would usually lower the conductivity, and greatly if their masses differ widely.", "The conductivity is a mean over directions, for the perfect lattice as it is at 0 K, whether or not that survives to this temperature.", "The force constants were fitted to the forces in 70 randomly displaced supercells, with Born charges found by perturbation theory with PBEsol+U, on the crystal as relaxed in that, with a U of 7 eV on Cu and 2.4 eV on V.", "The forces are those of the ferrimagnetic state that was calculated, at 0 K. Heat that the spins carry is left out, and so is their scattering of phonons. That scattering would lower the lattice's part, above all where the spins are disordered. In our test at 300 K, MnF₂, MnO and MnTe, and NiO and Fe₂O₃ with a U, came out at 0.7 to 1.4 times their measured conductivities, but Cr₂O₃ at 3.4 times.", "The strongest bonds set the cubic forces' share, which says little of a loosely held atom.", "The carriers' medians are weighted by the heat that each mode carries, and that of the free path needn't be the product of the other two. These medians follow whichever modes still carry the heat, so more scattering can raise them.", "Branches are counted from the lowest at each wavevector.", "The phonons' mesh has 693 wavevectors, and a listed mode's share of the heat is that of all its equivalent wavevectors together. The modes nearest Γ also stand for the longer waves that the mesh misses, so their shares, and those of the lowest frequencies, depend on the mesh.", "Tunnelling between branches is in the conductivity, and is left out of the shares of the heat and of the medians.", "The grains' walls are taken to scatter every phonon. The values by axis within one grain have the bulk crystal's tunnelling.", "An element's sites are numbered in the order in which the structure lists them.", "The heat capacity and the diffusivity too are the vibrations' alone.", "Wavevectors q are in the reciprocal axes of the conventional cell.", "The remaining notes are on the crystal's structure and ground state.", "r²SCAN binds monovalent Cu in oxides too weakly against divalent Cu and the metal, by about 0.1 eV for each Cu atom in our test against measurement. So it makes Cu₂O unstable against CuO and Cu, though the real one is stable.", "r²SCAN can choose the wrong magnetic order, or give one to a crystal that really has none."], "caution": "Some of these results are doubtful; see the notes after them.", "values": {"conductivity_W_per_m_K": 3.6, "conductivity_by_axis_W_per_m_K": {"a": 4.0, "b": 3.5, "c": 2.8}, "principal_conductivities_W_per_m_K": [2.3, 4.1, 4.4], "isotopically_pure_conductivity_W_per_m_K": 3.6, "conductivity_in_100_nm_grains_W_per_m_K": 3.0, "conductivity_by_axis_within_one_100_nm_grain_W_per_m_K": {"a": 3.3, "b": 3.0, "c": 2.4}, "frequency_below_which_heat_is_carried_in_100_nm_grains_cm-1": {"50%": 80, "90%": 311}, "percent_of_heat_by_the_lowest_three_branches_in_100_nm_grains": 68, "lattice_thermal_diffusivity_mm2_per_s": 1.2, "isochoric_heat_capacity_MJ_per_m3_K": 3.0, "heat_carriers": {"median_free_path_nm": 12, "median_speed_km_per_s": 3.1, "median_lifetime_ps": 3.7, "percent_of_heat_capacity_that_carries_half_the_heat": 0.97}, "frequency_below_which_heat_is_carried_cm-1": {"50%": 68, "90%": 274}, "percent_of_heat_by_frequency_cm-1": {"0 to 50": 35, "50 to 100": 34, "100 to 150": 12, "150 to 200": 4, "200 to 250": 3, "250 to 300": 3, "300 to 350": 2, "350 to 400": 1, "400 to 450": 1, "450 to 500": 0, "over 500": 5}, "percent_of_heat_by_branch": {"1": 24, "2": 26, "3": 24, "4": 3, "5": 3, "6": 2, "7 to 36": 18}, "modes_that_carry_the_most_heat": [{"branch": 3, "at": "q = (0, 0, 1/7)", "equivalent_wavevectors": 2, "frequency_cm-1": 42, "speed_km_per_s": 6.5, "lifetime_ps": 13, "percent_of_heat": 2.8}, {"branch": 3, "at": "q = (1/11, 0, 0)", "equivalent_wavevectors": 2, "frequency_cm-1": 43, "speed_km_per_s": 6.5, "lifetime_ps": 14, "percent_of_heat": 2.5}, {"branch": 2, "at": "q = (1/11, 0, 0)", "equivalent_wavevectors": 2, "frequency_cm-1": 24, "speed_km_per_s": 3.5, "lifetime_ps": 40, "percent_of_heat": 2.2}, {"branch": 3, "at": "q = (0, 1/9, 0)", "equivalent_wavevectors": 2, "frequency_cm-1": 54, "speed_km_per_s": 6.6, "lifetime_ps": 8.9, "percent_of_heat": 2.0}, {"branch": 3, "at": "q = (1/11, 1/9, 0)", "equivalent_wavevectors": 2, "frequency_cm-1": 50, "speed_km_per_s": 6.4, "lifetime_ps": 9.3, "percent_of_heat": 1.9}, {"branch": 2, "at": "q = (0, 0, 1/7)", "equivalent_wavevectors": 2, "frequency_cm-1": 27, "speed_km_per_s": 4.0, "lifetime_ps": 19, "percent_of_heat": 1.6}, {"branch": 2, "at": "q = (1/11, 1/9, 0)", "equivalent_wavevectors": 2, "frequency_cm-1": 29, "speed_km_per_s": 3.7, "lifetime_ps": 20, "percent_of_heat": 1.4}, {"branch": 1, "at": "q = (1/11, 1/9, 0)", "equivalent_wavevectors": 2, "frequency_cm-1": 24, "speed_km_per_s": 3.3, "lifetime_ps": 24, "percent_of_heat": 1.4}], "heat_capacity_weighted_anharmonic_linewidth_percent_of_frequency": 5.3, "cubic_forces_at_classical_thermal_displacements_percent_of_harmonic": 22, "four_phonon_percent_of_heat_carrying_phonons_scattering": 13, "tunnelling_percent_of_conductivity": 19}, "structure": {"cell": {"a": 4.88, "b": 5.186, "c": 6.547, "alpha": 82.51, "beta": 88.49, "gamma": 66.7}, "sites": [["Cu", "1a", 0, 0, 0], ["V", "1b", 0, 0, 0.5], ["V", "2i", 0.3659, 0.3225, 0.7257], ["O", "2i", 0.2161, 0.2368, 0.9389], ["O", "2i", 0.2324, 0.2127, 0.5361], ["O", "2i", 0.2356, 0.8515, 0.2595], ["O", "2i", 0.2533, 0.6916, 0.6776]], "relaxed_in": "r²SCAN", "starting_structure": "a calculated one from the Open Quantum Materials Database"}, "ground_state": {"method": "r²SCAN", "program": "dft", "energy_above_hull_meV_per_atom": 27, "magnetic_order": "ferrimagnetic"}, "notes_on_the_results": {"notes": ["The direction of the lowest principal value lies 31° from c.", "The conductivity would be 13% higher without four-phonon scattering, and unchanged in the relaxation-time approximation.", "Our own correction for the longest sound waves, which phono3py's mesh samples poorly, gives 11% of the conductivity.", "Tunnelling isn't calculated again for the mean values without four-phonon scattering, with one isotope of each element and in grains, but is held at 0.68 W/(m K).", "By the fitted force constants, the lowest optical mode at Γ is 113 cm⁻¹, with 66% of its kinetic energy on Cu, 22% on O (12% on O4) and 13% on V; and the lowest mode of the waves that double the cell, at q = (0, 1/2, 0), is 40 cm⁻¹, with 39% of its kinetic energy on V (21% on V2 and 18% on V1), 32% on Cu and 28% on O (13% on O1 and 11% on O3). Under 40 cm⁻¹ the fit can be off by tens of cm⁻¹, and can hide a weak instability.", "At 600 K its phonons are strongly damped. Heat then also shifts their frequencies, which is left out, and can change the value by a third or more.", "A separate calculation of its harmonic spectrum, by frozen waves, found no imaginary mode at its own wavevectors.", "The remaining notes are on the crystal's structure and ground state.", "The crystal's relaxation began in space group C2/m with 12 atoms in the primitive cell, and didn't keep that symmetry.", "Without a U, the gap in r²SCAN of a compound with moments on an open d shell can be several times too narrow."]}, "run_times": {"this_property": ["Drawing of randomly displaced supercells: 3 s on 4 vCPUs (AMD EPYC).", "r²SCAN single point, 68 runs (spin-polarised): from 1.9 min (72 atoms, 24 k-points) to 6.5 min (120 atoms, 24 k-points) on 16 vCPUs (AMD EPYC), summing to 4.5 h.", "r²SCAN single point, 2 runs (120 atoms, 48 k-points, spin-polarised): 5.5 to 6.0 min each on 32 vCPUs (AMD EPYC).", "r²SCAN single point, 4 runs (spin-polarised): from 23 min (96 atoms, 20 k-points) to 37 min (120 atoms, 24 k-points) on 16 vCPUs (AMD EPYC), summing to 1.9 h.", "PBEsol+U single point, 5 runs (spin-polarised): from 9 s (24 atoms, 36 k-points) to 29 s (24 atoms, 144 k-points) on 16 vCPUs (AMD EPYC), summing to 90 s.", "PBEsol+U single point, 2 runs (24 atoms, 18 k-points, spin-polarised, light settings): 8 to 9 s each on 4 vCPUs (AMD EPYC).", "PBEsol+U search for the lowest filling of the orbitals, 2 runs (24 atoms, 12 k-points, spin-polarised, light settings): 8 to 75 s each on 4 vCPUs (AMD EPYC).", "PBEsol+U relaxation (24 atoms, 72 k-points, spin-polarised, 6 steps): 55 s on 16 vCPUs (AMD EPYC).", "PBEsol+U single point with band energies, 3 runs (12 atoms, 252 k-points, spin-polarised): from 12 s (bands at 15 k-points) to 30 s (bands at 396 k-points) on 16 vCPUs (AMD EPYC), summing to 56 s.", "PBEsol+U DFPT permittivity and Born charges with their ground state (12 atoms, 168 k-points, 192-point k-mesh for the field's response in a reduced basis, 576-point k-mesh for the sum of the electric susceptibility, spin-polarised): 5.1 min on 16 vCPUs (AMD EPYC).", "phono3py and FourPhonon, phonon Boltzmann transport with three-phonon scattering and randomly sampled four-phonon processes, after a fit of force constants to given forces (12 atoms, 693 three-phonon q-points): 9.7 min on 16 vCPUs (AMD EPYC).", "Together these used 114 vCPU-hours."]}}